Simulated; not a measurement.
{"formula": "Cu2MgSi4O12", "space_group": "P-1", "property": "band gap", "method": {"name": "HSE06, without phonons or spin–orbit coupling, but for the values that name the coupling", "program": "dft", "known_error": "In our one test on a compound with trivalent Cu, Ag or Au, the mixed-valent AgO, HSE06's gap was a few tenths of an eV narrower than the measured one, though it often overstates other metals' gaps between d levels."}, "notes": ["If this gap lies between the filled and the empty d levels of Cu, HSE06 may overstate it, since in pyrite it sets such levels over 1 eV farther apart than GW does (Zhang and Jiang, 2021, Front. Chem. 9, 747972).", "HSE06's band edges were sought on its k-mesh, at points where the ground state's bands lie at or near their edges, and where its own levels pointed to a narrower gap. So a place that symmetry doesn't fix is usually taken from those bands, and is only rough.", "Coordinates of k are in the reciprocal axes of the conventional cell."], "structure": {"cell": {"a": 5.253, "b": 5.651, "c": 7.138, "alpha": 83.54, "beta": 81.29, "gamma": 84.2}, "sites": [["Cu", "2i", 0.4899, 0.1773, 0.8139], ["Mg", "1a", 0, 0, 0], ["Si", "2i", 0.2277, 0.4121, 0.1978], ["Si", "2i", 0.2939, 0.7911, 0.6174], ["O", "2i", 0.0576, 0.6212, 0.6873], ["O", "2i", 0.2366, 0.0127, 0.7515], ["O", "2i", 0.2513, 0.686, 0.0989], ["O", "2i", 0.2675, 0.2188, 0.0387], ["O", "2i", 0.2987, 0.8943, 0.3977], ["O", "2i", 0.4453, 0.3728, 0.3394]], "relaxed_in": "r²SCAN", "starting_structure": "a calculated one from the Materials Project"}, "values": {"band_gap_eV": 2.62, "gap_type": "indirect", "valence_top_at": "Γ", "conduction_bottom_at": "zone-boundary point k = (0.5, 0.5, 0.5)", "least_direct_gap_eV": 2.76, "least_direct_gap_at": "near k = (0.3, −0.27, 0.22)", "band_gap_with_spin_orbit_eV": 2.62}, "ground_state": {"method": "r²SCAN", "program": "dft", "energy_above_hull_meV_per_atom": 65, "band_gap_eV": 1.27, "magnetic_order": "none"}, "notes_on_the_results": {"notes": ["Spin–orbit coupling doesn't change the gap in r²SCAN on this structure, and so is taken not to change HSE06's.", "In hindsight, the test on AgO probably shows no error of HSE06's."]}, "run_times": {"this_property": ["HSE06 single point with band energies (19 atoms, 75 k-points, bands at 10 k-points): 33 s on 16 vCPUs (AMD EPYC).", "r²SCAN+SOC single point with band energies (19 atoms, 48 k-points, with a search for the band edges over many further k-points): 17 s on 16 vCPUs (AMD EPYC).", "Together these used 13 vCPU-minutes.", "Of these, the runs added for a study of the band edges with spin–orbit coupling (methods run: r²SCAN+SOC) used 4.5 vCPU-minutes.", "A calculation may also rest on runs that weren't added for it."]}}